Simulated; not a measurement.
{"formula": "CaScOsO6", "space_group": "P-31c", "property": "magnetic ground state among collinear orders", "method": {"name": "r²SCAN", "program": "dft", "known_error": "On oxides and halides that come out as metals without a U in our tests, it told rightly whether a magnet has a net moment or is an antiferromagnet in 25 of 44, and gave moments to 32 of 38 that have no magnetic order. Its competing phases and elements may have used any of our builds. Put on one zero, their energies agreed within 0.13 meV per atom in nine of ten, but about one magnetic run in fifty ended in another state."}, "notes": ["The moments are spins alone, and a site's is that within a sphere whose radius is about 0.4 of its atom's shortest bond. That holds only a third to three quarters of a 4d or 5d ion's spin.", "The values with spin–orbit coupling rest on a further run, with no atom moved and the spins started along c. All the others leave it out.", "The polarisation is averaged over about 0.1 eV.", "Without a U, r²SCAN can turn an insulating oxide or halide with moments into a metal.", "The magnetic orders were compared without spin–orbit coupling, which is strong on Os, and can change which is lowest.", "r²SCAN can give a metal moments that are too large, or that the real one lacks, and can choose the wrong order."], "caution": "Some of these results are doubtful; see the notes after them.", "values": {"magnetic_order": "ferromagnetic", "kind_of_order_is_decided_in_this_method": true, "net_moment_μB_per_formula_unit": 1.0, "magnetisation_T": 0.099, "site_moments_μB": {"Os": 0.47}, "spin_polarisation_at_fermi_level_percent": 100, "whole_band_gap_of_the_insulating_spin_eV": 1.99, "with_spin_orbit": {"sizes_of_spin_moments_μB": {"Os": 0.43}, "net_spin_moment_μB_per_formula_unit": 0.92}, "without_it_on_the_same_k_points": {"sizes_of_spin_moments_μB": {"Os": 0.47}, "net_spin_moment_μB_per_formula_unit": 1.0}, "list_of_orders": [{"order": "parallel spins", "energy_meV_per_magnetic_atom": 0}, {"order": "spins opposed in none of the Os–Os pairs at 5.25 Å and half at 5.77 Å", "energy_meV_per_magnetic_atom": 5.5}, {"order": "spins opposed in none of the Os–Os pairs at 5.25 Å and all at 5.77 Å", "energy_meV_per_magnetic_atom": 8.3}, {"order": "spins opposed in 2/3 of the Os–Os pairs at 5.25 Å and 2/3 at 5.77 Å", "energy_meV_per_magnetic_atom": 46}]}, "structure": {"cell": {"a": 5.255, "c": 9.815}, "sites": [["Ca", "2b", 0, 0, 0], ["Sc", "2c", "1/3", "2/3", 0.25], ["Os", "2d", "2/3", "1/3", 0.25], ["O", "12i", 0.0298, 0.3783, 0.6423]], "relaxed_in": "r²SCAN", "starting_structure": "a calculated one from the Alexandria database"}, "ground_state": {"method": "r²SCAN", "program": "dft", "energy_above_hull_meV_per_atom": 42}, "notes_on_the_results": {"notes": ["By their coarse meshes of k-points, the list's energies can be several meV off.", "This is the lowest state found from nine collinear starts. The list's distances and energies, per Os, are from rougher runs with fewer k-points, on the structure relaxed from parallel spins. The list leaves out further states, from +47 up.", "The Os ions lie on a symmetry axis and, by a rough count from the net moment, may have their d level partly filled. Uniform strains that split it led to no clearly lower state, but no run started from a Jahn–Teller distortion that alternates from ion to ion. So r²SCAN could have missed a gap that needs such a distortion, or an order of the orbitals or charges.", "It is a half-metal, with its gap in the minority spin."]}}